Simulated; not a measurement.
{"formula": "LaCe2MoN5", "space_group": "I4/mcm", "property": "relaxed structure and formation energy", "method": {"name": "r²SCAN", "program": "dft", "known_error": "On compounds other than oxides and halides in our tests, it missed measured formation enthalpies by 0.06 eV per atom and volumes by 1.6% on average. Its competing phases and elements may have used any of our builds. Put on one zero, their energies agreed within 0.13 meV per atom in nine of ten, but about one magnetic run in fifty ended in another state."}, "notes": ["A learned potential took the relaxation's first steps, and DFT finished it. No distortion of lower symmetry was looked for, except any that an order of spins or orbitals brings, so the crystal may be unstable against one.", "The hull is built from a list of measured and predicted phases of these elements, in the same method. Most of those were relaxed by a learned potential and then loosely by DFT, which in a few left the potential's cell as it was.", "In our tests the cohesive energies of 22 transition metals missed by 0.4 eV per atom on average, and a compound carries its elements' errors in proportion.", "A label such as N1 counts that element's sites, in the structure's order.", "The formation energy is relative to double hcp La, fcc Ce, bcc Mo and N₂ molecules.", "Our list of phases has no other structure of this formula, so none was compared.", "r²SCAN leaves the 4f electron of trivalent Ce at the Fermi level, which can make an insulator a metal. A partly filled 4f shell has several states in r²SCAN, and a calculation can end in one that is up to 0.1 eV per atom above the lowest.", "r²SCAN can give a metal moments that are too large, or that the real one lacks, and can choose the wrong order.", "The moment on Ce is the spin alone, without the orbital moment, which opposes the spin and is usually larger."], "caution": "Some of these results are doubtful; see the notes after them.", "structure": {"cell": {"a": 6.805, "c": 11.551}, "sites": [["La", "4a", 0, 0, 0.25], ["Ce", "8h", 0.1762, 0.6762, 0], ["Mo", "4b", 0, 0.5, 0.25], ["N", "4c", 0, 0, 0], ["N", "16l", 0.1508, 0.6508, 0.3506]], "relaxed_in": "r²SCAN", "before_relaxation": {"source": "a calculated one from the Alexandria database", "space_group": "I4/mcm", "cell": {"a": 6.761, "c": 11.578}, "sites": [["La", "4a", 0, 0, 0.25], ["Ce", "8h", 0.1738, 0.6738, 0], ["Mo", "4b", 0, 0.5, 0.25], ["N", "4c", 0, 0, 0], ["N", "16l", 0.1513, 0.6513, 0.3552]]}}, "values": {"formation_energy_eV_per_atom": -1.415, "energy_above_hull_meV_per_atom": 20, "cohesive_energy_eV_per_atom": 6.02, "band_gap_eV": 0.0, "states_at_fermi_level_per_eV_per_atom": 0.04, "unenhanced_sommerfeld_coefficient_mJ_per_K2_per_mol_of_atoms": 0.09, "density_g_per_cm3": 7.26, "volume_Å3_per_atom": 14.86, "magnetic_order": "antiferromagnetic", "kind_of_order_is_decided_in_this_method": true, "net_moment_μB_per_formula_unit": 0.0, "dimensions_of_bonding": 3, "is_polar": false, "nearest_neighbours_Å": {"Mo–N": 1.86, "Ce–N": 2.4, "La–N": 2.84}, "neighbours": {"La": "10 N (8 at 2.84 and 2 at 2.89 Å), 4 Mo at 3.40 Å and 8 Ce at 3.83 Å", "Ce": "8 N (2 at 2.40, 2 at 2.51 and 4 at 2.82 Å), 2 Mo at 3.35 Å, 5 Ce (1 at 3.39 and 4 at 3.55 Å) and 4 La at 3.83 Å", "Mo": "4 N at 1.86 Å, 4 Ce at 3.35 Å and 4 La at 3.40 Å [MoN₄ tetrahedron, angles 103 to 113°]", "N1": "4 Ce at 2.51 Å and 2 La at 2.89 Å", "N2": "1 Mo at 1.86 Å, 3 Ce (1 at 2.40 and 2 at 2.82 Å) and 2 La at 2.84 Å"}, "lowest_mixture_of_other_formulas": [{"formula": "La2MoN4", "space_group": "P2_1/c", "share_of_atoms": 0.389, "formation_energy_eV_per_atom": -1.37, "structure_is_by_analogy": true}, {"formula": "Ce3MoN6", "space_group": "Cmc2_1", "share_of_atoms": 0.278, "formation_energy_eV_per_atom": -1.386, "structure_is_from": "Alexandria"}, {"formula": "CeN", "space_group": "Fm-3m", "share_of_atoms": 0.222, "formation_energy_eV_per_atom": -1.7, "structure_is_from": "the Materials Project"}, {"formula": "CeMoN2", "space_group": "Pnma", "share_of_atoms": 0.111, "formation_energy_eV_per_atom": -1.253, "structure_is_from": "Alexandria"}], "energy_above_that_mixture_meV_per_atom": 20}, "notes_on_the_results": {"notes": ["The states at the Fermi level are averaged over about 0.1 eV. Its bands overlap so little that this average may be what gives it most of them, so they and the Sommerfeld coefficient are only rough.", "Through its 10 N, La shares faces with 8 Ce, edges with 4 La and 4 Mo, and corners with 2 La and 8 Ce. Through its 8 N, Ce shares faces with 4 La and 5 Ce, edges with 2 Mo, and corners with 4 La, 2 Ce and 2 Mo. Through its 4 N, Mo shares edges with 4 La and 4 Ce, and corners with 4 Ce.", "In its magnetic order, a distortion shifts atoms by up to 0.05 Å, which is averaged out in the structure that is given. Before that averaging, Ce has 8 N at 2.40 to 2.84 Å.", "Any gap is under 0.05 eV, as the valence and conduction bands touch or nearly do.", "Its bands, in r²SCAN, touch or overlap only slightly, and that functional can close a real gap."]}, "run_times": {"relaxation_and_ground_state": ["The learned potential PET-MAD, first guess at the structure, which DFT may not use (18 atoms): 14 s on 4 vCPUs (AMD EPYC).", "r²SCAN single point, 2 runs (18 atoms): 24 s (200 k-points, light settings) and 26 s (32 k-points, spin-polarised) on 4 vCPUs (Intel Xeon).", "r²SCAN single point, 13 runs (spin-polarised): from 13 s (18 atoms, 200 k-points, light settings) to 87 s (36 atoms, 108 k-points, light settings) on 16 vCPUs (Intel Xeon), summing to 7.2 min.", "r²SCAN relaxation, 2 runs (18 atoms, 144 k-points, spin-polarised): 27 s (7 steps) and 1.9 min (6 steps) on 16 vCPUs (Intel Xeon).", "r²SCAN single point with band energies, 2 runs (18 atoms, 300 k-points, spin-polarised): 66 s (bands at 11 k-points) and 92 s (bands at 154 k-points) on 16 vCPUs (Intel Xeon).", "Together these used 3.3 vCPU-hours."]}}